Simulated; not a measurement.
{"formula": "Sr4Zn3F14", "space_group": "P-62m", "property": "Seebeck coefficient against doping and temperature", "of": {"carriers": "electrons"}, "method": {"name": "Boltzmann equation at a constant relaxation time, on r²SCAN's bands with spin–orbit coupling", "program": "The DFT code and BoltzTraP2 26.3.1"}, "notes": ["BoltzTraP2 interpolated the bands from 130 k-points that symmetry leaves distinct, and misses further points near the edges by about 1 meV.", "Each mass is that of one parabolic band with as many electrons and the same conductivity or Seebeck coefficient.", "The values without an axis are for grains of all orientations side by side.", "While one sign of carrier conducts, the coefficient depends on how the relaxation time changes with energy, and not on its length. The second set of values has scattering in proportion to the density of states, which in doped crystals missed measurements by more, nearly always falling short, and sometimes had the wrong sign.", "The highest power factor is sought among the dopings of 10¹⁷ to 10²¹ per cm³ that give the coefficient the carriers' own sign, and leave the Fermi level within 0.5 eV of the gap.", "Doping only moves the Fermi level in the static crystal's bands, which is crude at 10²¹ per cm³. Phonon drag and polarons are left out, and whether the crystal can be so doped or so heated isn't calculated.", "The remaining notes are on the crystal's structure and ground state.", "The gap of a halide in r²SCAN is typically 25 to 35% too narrow, by our tests."], "caution": "Some of these results are doubtful; see the notes after them.", "structure": {"cell": {"a": 6.763, "c": 7.115}, "sites": [["Sr", "2c", "1/3", "2/3", 0], ["Sr", "2e", 0, 0, 0.2382], ["Zn", "3g", 0.4582, 0, 0.5], ["F", "2d", "1/3", "2/3", 0.5], ["F", "3f", 0.7333, 0, 0], ["F", "3g", 0.7586, 0, 0.5], ["F", "6i", 0.3903, 0, 0.2325]], "relaxed_in": "r²SCAN", "starting_structure": "a measured one from the Crystallography Open Database"}, "values": {"net_doping_per_cm3": [1e+18, 1e+19, 1e+20, 1e+21], "seebeck_coefficient_microvolt_per_K": {"300 K": [-422, -230, -78, null], "600 K": [-513, -316, -138, null], "900 K": [-566, -369, -182, null]}, "seebeck_coefficient_with_scattering_by_density_of_states_microvolt_per_K": {"300 K": [-372, -186, -51, null], "600 K": [-463, -268, -99, null], "900 K": [-514, -318, -136, null]}, "seebeck_coefficient_by_axis_microvolt_per_K": {"a": {"300 K": [-423, -231, -79, null], "600 K": [-514, -318, -140, null], "900 K": [-569, -372, -186, null]}, "c": {"300 K": [-421, -229, -76, null], "600 K": [-509, -313, -134, null], "900 K": [-559, -362, -174, null]}}, "conductivity_over_relaxation_time_1e18_per_ohm_m_s": {"300 K": [0.048, 0.48, 4.6, null], "600 K": [0.047, 0.47, 4.5, null], "900 K": [0.045, 0.45, 4.4, null]}, "conductivity_over_relaxation_time_by_axis_1e18_per_ohm_m_s": {"a": {"300 K": [0.05, 0.5, 4.9, null], "600 K": [0.049, 0.49, 4.8, null], "900 K": [0.048, 0.48, 4.7, null]}, "c": {"300 K": [0.044, 0.44, 4.2, null], "600 K": [0.042, 0.42, 4.0, null], "900 K": [0.04, 0.4, 3.8, null]}}, "fermi_level_above_the_conduction_band_bottom_eV": {"300 K": [-0.06, 0.01, 0.13, null], "600 K": [-0.18, -0.05, 0.11, null], "900 K": [-0.32, -0.13, 0.08, null]}, "conductivity_mass_in_electron_masses": {"300 K": [0.58, 0.59, 0.61, null], "600 K": [0.6, 0.61, 0.62, null], "900 K": [0.63, 0.63, 0.64, null]}, "seebeck_mass_in_electron_masses": {"300 K": [0.57, 0.58, 0.58, null], "600 K": [0.58, 0.58, 0.59, null], "900 K": [0.59, 0.59, 0.59, null]}, "highest_power_factor_over_relaxation_time_1e10_W_per_m_K2_s": {"300 K": 3.1, "600 K": 8.6, "900 K": 15}, "doping_at_that_power_factor_per_cm3": {"300 K": 4e+19, "600 K": 1e+20, "900 K": 2e+20}, "seebeck_coefficient_at_that_power_factor_microvolt_per_K": {"300 K": -129, "600 K": -136, "900 K": -139}, "gap_of_these_bands_eV": 5.64}, "ground_state": {"method": "r²SCAN", "program": "dft", "energy_above_hull_meV_per_atom": 6, "magnetic_order": "none"}, "notes_on_the_results": {"notes": ["The bands have a gap of 5.64 eV, against a gap of 5.65 eV without spin–orbit coupling.", "Within 0.3 eV of their bottom, the conduction bands have minima at Γ (one valley).", "A null Seebeck coefficient at one doping is where the Fermi level would lie over 0.5 eV beyond the gap, which wasn't calculated.", "The remaining notes are on the crystal's structure and ground state.", "The crystal's relaxation began in space group Cm with 21 atoms in the primitive cell, and ended within 0.03 Å of the higher symmetry of space group P-62m."], "on_the_method": {"known_error": "In our only tests with gaps over 1 eV in r²SCAN, on three oxides and TiCoSb, whose gaps reach 2.2 eV, it fell short of all 14 measured coefficients, typically by a third."}}, "run_times": {"this_property": ["r²SCAN+SOC single point with band energies, 3 runs (21 atoms, 36 k-points): from 68 s (bands at 41 k-points) to 3.1 min (bands at 81 k-points) on 16 vCPUs (AMD EPYC), summing to 5.6 min.", "BoltzTraP2, band interpolation and Boltzmann transport (21 atoms, 28 bands, 130 irreducible k-points): 8 s on 4 vCPUs (AMD EPYC).", "BoltzTraP2, band interpolation and search for valleys (21 atoms, 28 bands, 130 irreducible k-points): 2 s on 4 vCPUs (AMD EPYC).", "Together these used 91 vCPU-minutes."]}}